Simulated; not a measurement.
{"formula": "CuMnCrS4", "space_group": "Imma", "property": "magnetic ground state among collinear orders", "method": {"name": "r²SCAN", "program": "dft", "known_error": "On metals of V to Ni other than oxides and halides in our tests, it told rightly whether a magnet has a net moment or is an antiferromagnet in 82 of 96, made strong magnets' net moments 14% too large on average, and gave moments to 13 of 22 that have no magnetic order. Its competing phases and elements may have used one too. Put on one zero, their energies agreed within 0.13 meV per atom in nine of ten, but about one magnetic run in fifty ended in another state."}, "notes": ["The moments are spins alone, and a site's is that within a sphere whose radius is about 0.4 of its atom's shortest bond.", "A label such as S1 counts that element's sites, in the structure's order.", "The polarisation is averaged over about 0.1 eV.", "In our tests r²SCAN made most magnetic metals' net moments too large, a few by over half. A weak moment can be several times too large, and even a large one may not be real.", "Without a U, r²SCAN can turn an insulating sulfide or selenide with moments into a metal, as r²SCAN did GaV₄S₈ in our tests, though most such metals had no gap in HSE06 either."], "caution": "Some of these results are doubtful; see the notes after them.", "values": {"magnetic_order": "ferromagnetic", "kind_of_order_is_decided_in_this_method": true, "net_moment_μB_per_formula_unit": 6.0, "magnetisation_T": 0.59, "site_moments_μB": {"Cu": -0.12, "Mn": 3.25, "Cr": 2.7, "S1": -0.1, "S2": -0.08}, "spin_polarisation_at_fermi_level_percent": 97, "whole_band_gap_of_the_insulating_spin_eV": 0.33, "list_of_orders": [{"order": "parallel spins", "energy_meV_per_magnetic_atom": 0}, {"order": "spins opposed in 1/4 of the Cr–Mn pairs at 3.48 Å, half of the Cr–Cr pairs at 3.48 Å and none of the Mn–Mn pairs at 3.49 Å", "energy_meV_per_magnetic_atom": 14.4}, {"order": "spins opposed in 1/4 of the Cr–Mn pairs at 3.48 Å, half of the Cr–Cr pairs at 3.48 Å and half of the Mn–Mn pairs at 3.49 Å", "energy_meV_per_magnetic_atom": 17.3}, {"order": "Cr opposed to Mn (spins opposed in all of the Cr–Mn pairs at 3.48 Å, none of the Cr–Cr pairs at 3.48 Å and none of the Mn–Mn pairs at 3.49 Å)", "energy_meV_per_magnetic_atom": 56}]}, "structure": {"cell": {"a": 6.982, "b": 6.958, "c": 9.808}, "sites": [["Cu", "4e", 0, 0.25, 0.6218], ["Mn", "4c", 0.25, 0.25, 0.25], ["Cr", "4a", 0, 0, 0], ["S", "8h", 0, 0.0161, 0.2442], ["S", "8i", 0.2339, 0.25, 0.0091]], "relaxed_in": "r²SCAN", "starting_structure": "a calculated one from the Alexandria database"}, "ground_state": {"method": "r²SCAN", "program": "dft", "energy_above_hull_meV_per_atom": 0}, "notes_on_the_results": {"notes": ["By their coarse meshes of k-points, the list's energies can be several meV off.", "This is the lowest state found from 12 collinear starts. The list's distances and energies, per Mn or Cr atom, are from rougher runs with fewer k-points, on the structure relaxed from parallel spins. With the two compared states relaxed and with the full k-points, the best other state lies 11.5 meV per Mn or Cr atom higher. The list leaves out further states, from +22 up.", "It is a half-metal, with its gap in the minority spin."]}}